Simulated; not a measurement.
{"formula": "Li4Y3PuTe8", "space_group": "R-3m", "property": "refractive index and optical absorption", "method": {"name": "r²SCAN+rVV10 by independent particles, moved to HSE06's gap, without excitons, local fields, phonons or spin–orbit coupling", "program": "dft", "known_error": "We have no test on magnets, and in our tests on 54 other crystals with direct gaps over 1.2 eV, it missed the refractive index measured below the gap by 3% on average."}, "notes": ["In a magnet one shift for all transitions is crude, and those within an ion's own shell, which colour many such crystals, are missing. Its magnetic order, with its orbitals, has less symmetry than the given structure, and so adds to any difference between polarisations. Domains, or warmth, would average that part out. With Pu, spin–orbit coupling could lower the edge by anything from almost nothing to about 1.2 eV, and no value from this spectrum is corrected for that. If p, d or f levels of Pu and Te form a band edge, spin–orbit coupling mixes them, which can brighten a weak or forbidden transition, though not one that parity forbids, and can shrink the spread between polarisations. r²SCAN+rVV10 misplaces the f levels of Pu, so the transitions from or to them are unreliable.", "Spin–orbit coupling, which is left out, splits a partly filled f shell, and may change the gap and this spectrum markedly.", "The onsets share the error of HSE06's gap. We have no test on such magnets, and in our tests on four magnetic dioxides of actinides HSE06 missed the measured gap by 0.3 eV on average.", "Coordinates of k are in the reciprocal axes of the conventional cell.", "The remaining notes are on the crystal's structure and ground state.", "A partly filled 5f shell has several states in r²SCAN, and a calculation can end in one that is up to 0.1 eV per atom above the lowest, with another gap and another ranking of the magnetic orders.", "With moments on an open 5f shell, the gap in r²SCAN+rVV10 was typically one to two thirds of HSE06's in our tests, both without spin–orbit coupling, which may narrow them.", "r²SCAN+rVV10 can choose the wrong magnetic order, or give one to a crystal that really has none."], "caution": "Some of these results are doubtful; see the notes after them.", "values": {"refractive_index_at_long_wavelengths": 2.78, "electronic_permittivity": 7.7, "refractive_index_at_589_nm": 3.18, "refractive_index_at_589_nm_by_polarisation": {"across c": 3.29, "along c": 2.95}, "birefringence_at_long_wavelengths": 0.158, "birefringence_at_589_nm": 0.376, "abbe_number": null, "onset_of_direct_absorption_at_1_per_μm_eV": 1.49, "onset_above_band_gap_eV": 0.14, "onset_of_direct_absorption_at_10_per_μm_eV": 2.73, "direct_absorption_at_589_nm_per_μm": 5.2, "efficiency_of_an_ideal_solar_cell_0.5_μm_thick_by_direct_absorption_percent": 28.7}, "structure": {"cell": {"a": 8.702, "c": 21.033}, "sites": [["Li", "3a", 0, 0, 0], ["Li", "9e", 0.5, 0, 0], ["Y", "9d", 0.5, 0, 0.5], ["Pu", "3b", 0, 0, 0.5], ["Te", "6c", 0, 0, 0.2516], ["Te", "18h", 0.1643, 0.8357, 0.0811]], "relaxed_in": "r²SCAN+rVV10", "starting_structure": "a calculated one from the Alexandria database"}, "ground_state": {"method": "r²SCAN+rVV10", "program": "dft", "energy_above_hull_meV_per_atom": 2, "magnetic_order": "ferromagnetic", "kind_of_order_is_decided_in_this_method": false}, "notes_on_the_results": {"notes": ["Every transition is moved up by 0.47 eV, which makes the least direct gap 1.35 eV, as in HSE06. That is also its band gap. The calculated cell is nearly 4 copies of a smaller one, whose bands it folds together, so the least direct gap here may be an indirect gap of that smaller cell.", "The transition across r²SCAN+rVV10's least direct gap, at a point near k = (0, 0.01, 0.67) in this cell's folded zone, is weak: its Kane energy 2|p|²/m is 0.02 eV, as a mean over polarisations. The first transition at that point whose mean Kane energy is 1 eV or more lies 1.36 eV higher.", "Some polarisation reaches 1 per μm at 1.42 eV, and at 1.68 eV all of them do, a spread of 0.26 eV. By axis, it is first reached at 1.45 eV across c and 1.55 eV along c.", "Up to 8 eV, the mean ε₂, smoothed by 0.1 eV, has peaks of 0.96 at 1.7 eV, 11 at 3.4 eV and 11 at 5.8 eV.", "Light of 589 nm lies above the direct gap, so the index there is the real part of a complex one, which we haven't tested and which can change fast with the wavelength. The mean index rises by 0.3011 from 656 to 486 nm, for an Abbe number of 7.2, which doesn't count, since the crystal absorbs at or near those wavelengths.", "Sunlight (AM1.5G) offers 34.6 mA/cm² above the band gap of 1.35 eV, of which a film 500 nm thick on a mirror, with no reflection at its front, absorbs 29.6. With only the radiative loss of a perfect absorber with that gap, a film's efficiency would be 28.7%.", "The order of its spins splits polarisations that the given structure makes alike, so the spread of the onsets is unsure, and the birefringence may owe something to that order.", "The remaining notes are on the crystal's structure and ground state.", "The ground state's moments on plutonium are the spins alone, without the orbital moments that spin–orbit coupling brings. The real moments on plutonium, and their order, may be quite different, or they may vanish.", "The magnetic order is undecided, since the lowest states are too close to rank with confidence."]}, "run_times": {"this_property": ["HSE06 single point with band energies, 2 runs (16 atoms, 16 k-points, bands at 6 k-points, spin-polarised): 13 min each on 16 vCPUs (Intel Xeon).", "PBEsol+U single point, 2 runs (16 atoms, 6 k-points, spin-polarised): 19 to 58 s each on 4 vCPUs (Intel Xeon).", "PBEsol+U search for the lowest filling of the orbitals (16 atoms, 6 k-points, spin-polarised, light settings): 5.3 min on 4 vCPUs (Intel Xeon).", "r²SCAN+rVV10 single point with independent-particle optics, 2 runs (16 atoms, 96 k-points, spin-polarised): 3.1 min (1 k-point for the optics, 53 empty bands) and 30 min (109 empty bands, k·p interpolation between the k-points) on 16 vCPUs (Intel Xeon).", "Together these used 16 vCPU-hours."]}}